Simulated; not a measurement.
{"material": "amorphous SiO₂/largely crystalline HfO₂ with an oxide layer of 75% Ce and 25% Eu", "family": "dipole layers between amorphous silica and largely crystalline hafnia", "design": {"dopant": "Eu", "codopant": "Ce", "share": 75}, "added_cations_1e14_per_cm2": {"Ce": 5.44, "Eu": 1.81}, "method": "Learned potentials made this structure. NEP89 quenched the two films, and PET-MAD relaxed them, and then, with every mass set to 25 u, melted the middle of the stack at 5000 K, held it at 3200 K for 4.5 ps, cooled it to 1400 K in 9 ps and then to 100 K, and relaxed it. r²SCAN in VASP at 420 eV (PAW, Γ point, dipole correction) then relaxed it for up to 12 steps, towards 0.12 eV/Å. Atoms tagged 0 stayed where the potentials put them, and those tagged 2 moved as one body. A threshold shift is the vacuum step of a blank, which is the same stack with a layer of HfO₂, less this stack's. The learned potential is poor for open 4f shells, so it melted Y in place of Eu, and only the DFT relaxation tells the two apart. There Eu is trivalent, with its 4f electrons held in the core, so their levels are left out of the gap. Our DFT code has no PAW file of Eu, Gd or Yb with 4f in the core, so VASP calculated these cells. The undoped ones are our DFT code's.", "check_against_measurements": "This method missed its check: for six elements, differences between mean shifts were 0.32 V off, where 0.25 was allowed and predicting no change gives 0.44. That supports a large change's direction, and not its size. The other quantities are unchecked. No measured shift was compared for Ce. No measured shift was compared for Eu.", "limits": "There is no silicon channel, gate metal or fixed charge, and the layer was put at the interface by hand. The potentials have no explicit long-range electrostatics. PET-MAD's energies favour large dipoles more than r²SCAN's do, so it probably exaggerates differences between layers. The slab's free faces can set its gap. The melt's height is fixed by an assumed volume for each oxide, which the added thickness mostly repeats.", "note": "This is one small glass. Its step scatters from glass to glass by 0.6 to 1.2 V, depending on the layer, so only the mean of many is a prediction. A state's shares are of its weight inside VASP's PAW spheres, and another division would give other shares.", "zero_of_the_shifts": "The blank only adds HfO₂ to HfO₂, which should shift nothing, yet its vacuum step lies 0.26 ± 0.05 V from that of the stack with no layer, for an unknown cause. So the zero of these shifts is unsure by about that much, and those from the blank were mostly more negative than the measured ones.", "threshold_shift_of_all_cells_V": {"mean": -0.483, "standard_error": 0.062, "cells": 123, "mean_from_the_stack_with_no_layer": -0.203}, "r2SCAN": {"vacuum_step_hafnia_less_silica_eV": -2.653, "slab_gap_eV": 1.318, "highest_filled_state_shares": {"O": 0.95, "Si": 0.01, "Hf": 0.0, "Eu": 0.0, "Ce": 0.04}, "lowest_empty_state_shares": {"O": 0.01, "Si": 0.0, "Hf": 0.0, "Eu": 0.0, "Ce": 0.98}, "threshold_shift_V": 1.905, "largest_force_left_eV_per_angstrom": 0.728, "dopants": {"Ce": {"effective_coordination_number": 4.36, "oxygen_bond_angstrom": 2.193, "share_of_its_oxygens_on_Si": 0.32, "share_of_its_oxygens_on_Hf": 0.55}, "Eu": {"effective_coordination_number": 4.99, "oxygen_bond_angstrom": 2.264, "share_of_its_oxygens_on_Si": 0.55, "share_of_its_oxygens_on_Hf": 0.82}}, "Si_O_Si_bridges": 41, "oxygens_on_one_Si": 15, "O_O_bonds": 0}, "structure_from_the_learned_potentials": {"cell_angstrom": [10.5, 10.5, 29.0], "elements": "O Si Si O Si Si O O O O O O O O Si Si O Si O O Si O Si O O O O O O O O O Si Si Si Si O Si O O O O O O O O O Si Si Si O O Si O Si Si Si O O Si O Si O O O O O O O O Si O O O O Hf O Hf Hf O O Hf O O Hf O O O O O O O O O Hf O O O O Hf Hf O Hf Hf Hf O O Hf O Hf O O Hf Hf Hf O Hf O Hf Hf O Hf O O O O O O O O O O O O Hf O O Hf O O Hf Hf O O Eu O Eu O O O O O O O O Ce Ce O O O O O O Ce Ce Ce Ce", "tags": "00111101010010011110101010000111100000111001111110000100010111100000100121211221211121122222111212121221122221222221121211111112212111122221121211111111111111111111111", "positions_angstrom": [[3.792, 8.636, 7.454], [7.759, 6.128, 5.721], [9.364, 1.195, 9.231], [4.699, 9.544, 12.088], [10.49, 8.774, 8.746], [1.39, 7.771, 11.26], [2.529, 9.743, 5.525], [4.133, 5.081, 9.629], [0.84, 8.974, 7.328], [9.64, 7.374, 8.748], [9.82, 1.981, 7.857], [0.315, 0.647, 5.837], [0.871, 8.758, 10.092], [5.934, 2.507, 5.431], [5.158, 8.145, 8.196], [9.859, 1.767, 14.939], [10.074, 4.018, 12.237], [3.189, 1.151, 8.857], [9.732, 1.662, 13.269], [5.305, 6.587, 7.813], [2.745, 2.936, 11.343], [7.894, 6.068, 7.332], [3.358, 5.62, 10.944], [7.062, 10.428, 5.385], [7.848, 1.272, 9.801], [6.581, 5.103, 5.273], [7.075, 1.338, 7.583], [5.059, 8.904, 5.148], [7.426, 7.683, 5.312], [5.152, 8.523, 9.774], [0.241, 6.759, 11.759], [5.689, 0.65, 10.326], [7.351, 4.167, 10.246], [0.003, 4.905, 5.86], [1.467, 10.311, 6.61], [2.9, 5.617, 5.654], [6.392, 8.9, 7.453], [5.436, 4.038, 5.738], [7.563, 10.223, 13.854], [2.269, 4.491, 11.314], [10.141, 1.77, 10.586], [0.161, 3.307, 5.707], [8.515, 2.015, 5.534], [6.365, 3.211, 9.368], [2.603, 6.966, 10.523], [1.59, 2.198, 12.239], [2.73, 2.372, 9.817], [10.489, 2.485, 12.024], [6.24, 1.605, 8.973], [7.073, 1.446, 5.964], [10.377, 5.223, 7.459], [4.625, 1.343, 8.162], [3.629, 8.592, 5.818], [8.68, 4.79, 9.464], [6.535, 8.962, 5.814], [9.963, 1.967, 6.237], [4.356, 5.309, 8.078], [2.003, 9.098, 15.166], [9.2, 5.596, 5.139], [4.954, 1.552, 15.134], [3.234, 10.35, 9.875], [4.63, 9.928, 10.527], [9.612, 10.122, 8.904], [1.372, 5.433, 5.186], [4.016, 4.548, 5.067], [2.956, 5.472, 7.28], [5.168, 4.098, 7.354], [2.117, 0.875, 7.684], [10.358, 5.34, 14.87], [3.246, 7.139, 5.246], [9.157, 5.873, 8.312], [8.527, 2.322, 15.595], [4.335, 7.431, 23.933], [9.598, 7.818, 13.845], [0.838, 10.245, 23.888], [6.112, 10.327, 19.766], [4.298, 9.188, 20.274], [0.837, 3.625, 22.398], [4.338, 8.877, 22.411], [7.494, 8.918, 11.458], [6.089, 5.04, 21.916], [9.62, 5.787, 13.065], [0.768, 6.627, 17.0], [5.785, 3.749, 18.059], [4.336, 3.624, 22.4], [4.563, 1.096, 19.306], [2.597, 9.086, 18.23], [6.089, 10.29, 21.926], [0.836, 4.99, 23.873], [7.835, 10.244, 23.887], [7.839, 4.992, 23.873], [2.587, 5.039, 21.917], [5.723, 4.742, 14.96], [9.622, 4.166, 17.811], [2.666, 0.09, 19.627], [7.834, 2.187, 23.929], [2.568, 1.17, 17.81], [7.834, 7.431, 23.931], [2.363, 6.752, 19.304], [6.086, 6.287, 23.503], [8.069, 7.872, 18.518], [4.335, 2.185, 23.931], [0.837, 8.878, 22.413], [2.664, 4.87, 19.747], [0.581, 4.602, 16.522], [2.588, 2.51, 22.116], [9.587, 7.764, 22.121], [7.837, 8.878, 22.412], [9.586, 10.29, 21.931], [6.049, 4.768, 19.767], [6.086, 7.764, 22.12], [2.586, 10.291, 21.929], [9.586, 6.285, 23.503], [9.585, 1.043, 23.512], [2.586, 6.286, 23.503], [8.072, 7.555, 16.554], [9.436, 4.94, 19.71], [0.837, 2.187, 23.928], [0.891, 7.883, 18.616], [6.086, 1.039, 23.51], [5.676, 1.482, 16.622], [4.21, 7.779, 18.622], [4.675, 6.18, 19.699], [2.544, 4.069, 17.854], [0.794, 4.202, 20.211], [7.862, 3.747, 20.255], [6.122, 8.76, 18.474], [9.586, 2.512, 22.117], [4.341, 10.243, 23.885], [0.962, 1.22, 19.861], [4.338, 4.99, 23.873], [4.245, 3.68, 20.244], [4.409, 5.884, 12.154], [0.905, 9.158, 20.27], [3.523, 8.968, 13.778], [9.587, 5.039, 21.915], [6.085, 2.511, 22.117], [7.835, 3.626, 22.398], [2.587, 7.765, 22.121], [4.198, 2.91, 12.028], [4.059, 2.554, 17.746], [2.586, 1.041, 23.511], [7.916, 9.161, 20.26], [0.837, 7.431, 23.932], [7.5, 2.538, 17.388], [4.646, 7.065, 16.862], [2.046, 0.781, 15.765], [3.68, 2.485, 15.696], [4.062, 0.228, 14.705], [7.475, 3.298, 11.671], [7.572, 6.033, 13.315], [7.605, 1.015, 18.98], [10.348, 0.291, 15.462], [9.804, 6.871, 19.418], [0.646, 2.696, 15.499], [6.229, 6.65, 15.527], [7.39, 0.633, 12.286], [2.09, 8.567, 12.482], [7.482, 6.028, 19.072], [5.106, 7.798, 14.06], [9.776, 9.132, 18.036], [5.92, 2.022, 13.945], [6.632, 5.518, 10.799], [10.265, 8.414, 15.5], [6.324, 7.443, 11.901], [5.8, 4.085, 12.915], [9.703, 0.259, 19.737]]}, "structure_after_r2SCAN": {"cell_angstrom": [10.5, 10.5, 29.0], "elements": "O Si Si O Si Si O O O O O O O O Si Si O Si O O Si O Si O O O O O O O O O Si Si Si Si O Si O O O O O O O O O Si Si Si O O Si O Si Si Si O O Si O Si O O O O O O O O Si O O O O Hf O Hf Hf O O Hf O O Hf O O O O O O O O O Hf O O O O Hf Hf O Hf Hf Hf O O Hf O Hf O O Hf Hf Hf O Hf O Hf Hf O Hf O O O O O O O O O O O O Hf O O Hf O O Hf Hf O O Eu O Eu O O O O O O O O Ce Ce O O O O O O Ce Ce Ce Ce", "tags": "00111101010010011110101010000111100000111001111110000100010111100000100121211221211121122222111212121221122221222221121211111112212111122221121211111111111111111111111", "positions_angstrom": [[3.792, 8.636, 7.454], [7.759, 6.128, 5.721], [9.365, 1.153, 9.183], [4.616, 9.546, 12.064], [10.49, 8.758, 8.728], [1.443, 7.713, 11.164], [2.529, 9.743, 5.525], [4.161, 5.019, 9.621], [0.84, 8.974, 7.328], [9.627, 7.369, 8.765], [9.82, 1.981, 7.857], [0.315, 0.647, 5.837], [0.895, 8.76, 10.066], [5.934, 2.507, 5.431], [5.158, 8.145, 8.196], [10.015, 2.032, 14.706], [10.124, 3.985, 12.011], [3.184, 1.178, 8.836], [9.854, 1.646, 13.097], [5.305, 6.587, 7.813], [2.803, 2.926, 11.294], [7.894, 6.068, 7.332], [3.395, 5.594, 10.912], [7.062, 10.428, 5.385], [7.874, 1.285, 9.807], [6.581, 5.103, 5.273], [7.075, 1.338, 7.583], [5.059, 8.904, 5.148], [7.426, 7.683, 5.312], [5.142, 8.552, 9.77], [0.314, 6.64, 11.552], [5.715, 0.642, 10.315], [7.354, 4.189, 10.172], [0.003, 4.905, 5.86], [1.467, 10.311, 6.61], [2.9, 5.617, 5.654], [6.392, 8.9, 7.453], [5.436, 4.038, 5.738], [8.241, 10.174, 13.883], [2.322, 4.479, 11.341], [10.229, 1.671, 10.487], [0.161, 3.307, 5.707], [8.515, 2.015, 5.534], [6.353, 3.199, 9.372], [2.7, 6.959, 10.438], [1.66, 2.155, 12.161], [2.744, 2.439, 9.751], [10.583, 2.469, 11.853], [6.233, 1.597, 8.966], [7.073, 1.446, 5.964], [10.377, 5.223, 7.459], [4.625, 1.343, 8.162], [3.629, 8.592, 5.818], [8.711, 4.764, 9.439], [6.535, 8.962, 5.814], [9.963, 1.967, 6.237], [4.356, 5.309, 8.078], [1.926, 9.298, 14.944], [9.2, 5.596, 5.139], [5.224, 1.411, 14.99], [3.221, 10.404, 9.89], [4.619, 9.966, 10.518], [9.56, 10.073, 8.874], [1.372, 5.433, 5.186], [4.016, 4.548, 5.067], [2.956, 5.472, 7.28], [5.168, 4.098, 7.354], [2.117, 0.875, 7.684], [10.365, 5.31, 14.552], [3.246, 7.139, 5.246], [9.157, 5.873, 8.312], [8.681, 2.741, 15.168], [4.644, 7.542, 23.445], [9.578, 7.752, 13.507], [1.147, 10.356, 23.4], [6.397, 10.443, 19.305], [4.591, 9.296, 19.834], [1.146, 3.737, 21.91], [4.647, 8.988, 21.923], [7.416, 9.023, 11.5], [6.399, 5.152, 21.429], [9.615, 5.745, 12.815], [1.064, 6.727, 16.499], [6.056, 3.917, 17.65], [4.646, 3.736, 21.913], [4.845, 1.21, 18.989], [2.923, 9.249, 17.75], [6.398, 10.401, 21.439], [1.146, 5.102, 23.386], [8.144, 10.356, 23.4], [8.148, 5.103, 23.386], [2.897, 5.15, 21.43], [5.99, 4.652, 14.877], [9.917, 4.286, 17.43], [2.949, 0.184, 19.242], [8.144, 2.298, 23.441], [2.818, 1.369, 17.553], [8.144, 7.543, 23.444], [2.633, 6.919, 18.8], [6.395, 6.398, 23.016], [8.369, 8.006, 18.109], [4.644, 2.296, 23.444], [1.146, 8.99, 21.926], [2.967, 5.056, 19.282], [0.831, 4.768, 16.118], [2.897, 2.622, 21.628], [9.896, 7.875, 21.634], [8.146, 8.989, 21.924], [9.895, 10.402, 21.444], [6.336, 4.947, 19.326], [6.395, 7.875, 21.633], [2.896, 10.403, 21.441], [9.895, 6.397, 23.016], [9.894, 1.155, 23.025], [2.896, 6.398, 23.016], [8.282, 7.729, 16.158], [9.754, 5.105, 19.27], [1.146, 2.298, 23.44], [1.205, 8.03, 17.988], [6.396, 1.151, 23.022], [5.97, 1.452, 16.456], [4.481, 7.917, 18.207], [4.927, 6.318, 19.305], [2.863, 4.211, 17.448], [1.102, 4.366, 19.755], [8.155, 3.9, 19.774], [6.405, 8.876, 18.042], [9.895, 2.623, 21.63], [4.65, 10.354, 23.397], [1.234, 1.328, 19.535], [4.647, 5.102, 23.386], [4.536, 3.813, 19.757], [4.463, 5.817, 12.119], [1.224, 9.261, 19.764], [3.556, 8.916, 13.706], [9.897, 5.15, 21.428], [6.394, 2.623, 21.629], [8.145, 3.737, 21.911], [2.897, 7.876, 21.633], [4.238, 2.818, 12.0], [4.355, 2.684, 17.472], [2.896, 1.153, 23.023], [8.212, 9.253, 19.811], [1.146, 7.542, 23.444], [7.811, 2.726, 17.102], [4.889, 7.107, 16.509], [2.213, 0.965, 15.504], [4.032, 2.501, 15.405], [4.294, 0.089, 14.678], [7.537, 3.394, 11.619], [7.516, 6.038, 13.152], [7.94, 1.12, 18.66], [10.389, 0.641, 15.482], [10.131, 7.008, 18.883], [0.89, 2.891, 15.116], [6.511, 6.634, 15.242], [7.592, 0.533, 12.252], [2.106, 8.418, 12.461], [7.764, 6.169, 18.611], [5.17, 7.736, 13.863], [10.034, 9.251, 17.568], [6.157, 1.781, 13.732], [6.641, 5.588, 10.622], [10.055, 8.888, 14.976], [6.237, 7.404, 11.752], [5.846, 3.99, 12.86], [10.016, 0.34, 19.257]]}, "run_times": ["melt and quench of 2 cells with the learned potential PET-MAD, 64 runs (167 atoms): 2,068 to 5,262 s each on 4 vCPUs (AMD EPYC, Intel Xeon).", "r²SCAN relaxation in VASP, 128 runs (167 atoms): 1,281 to 13,931 s each on 16 vCPUs (AMD EPYC, Intel Xeon).", "HSE06 single point in VASP, 4 runs (167 atoms): 1,666 to 3,541 s each on 16 vCPUs (AMD EPYC, Intel Xeon)."]}